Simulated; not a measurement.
{"series": "Loss of thf from M(CO)5(thf) as a neutral molecule, in the gas", "what_changes": "the central atom, M", "about": "These values are gathered from the members' own records, and the series may have further members that aren't given here. A pair of members is compared in the methods that have both. The methods disagree on it if two put it in opposite orders, each by more than any stated margin, and it's otherwise too close to tell if one is within that margin. Signs are counted likewise. A percentage is null where the mean size is within the margin. Agreement between methods doesn't show that they're right.", "quantities": [{"quantity": "the reaction's enthalpy at 298 K, in kJ/mol", "methods_and_checks": ["Single points, in Gaussian bases, on PBE0-D3(BJ) structures, with shared vibrational and spin–orbit terms. CCSD(T) is in a triple-zeta basis, with MP2's correction to quadruple zeta. A member may never have been made. The check that follows covers only the members that are marked as within it. On 25 measured binding enthalpies of neutral ligands (mostly CO on transition metals, and amines and ethers on group 13), ωB97M-V is off by a mean of 13 kJ/mol (12%), and misses the marks that were set beforehand."], "members": [{"member": "Cr(CO)5(thf)", "note": "It's within the check. The DFT code warned of Cr(CO)5(thf) in CCSD(T) (failed full ci check), so that method's value is less sure.", "ωB97M-V": 96.3, "PBE0-D3(BJ)": 96.3, "r²SCAN-D4": 103.5, "ωB97M(2)": 115.6, "CCSD(T)": 111.8}, {"member": "Mo(CO)5(thf)", "note": "It's within the check.", "ωB97M-V": 102.5, "PBE0-D3(BJ)": 102.4, "r²SCAN-D4": 106.3, "ωB97M(2)": 112.2, "CCSD(T)": 111.3}, {"member": "W(CO)5(thf)", "note": "It's within the check.", "ωB97M-V": 118.9, "PBE0-D3(BJ)": 117.4, "r²SCAN-D4": 121.0, "ωB97M(2)": 129.0, "CCSD(T)": 124.7}], "agreement": {"margin": 4.0, "all methods": {"on_each_member's_sign": {"agree": 3, "disagree": 0}, "on_each_pair's_order": {"agree": 2, "disagree": 0, "too_close_to_tell": 1}}, "PBE0-D3(BJ) against ωB97M-V": {"on_each_member's_sign": {"agree": 3, "disagree": 0}, "on_each_pair's_order": {"agree": 3, "disagree": 0}, "mean_difference": -0.533, "mean_absolute_difference_as_percent_of_the_mean_size": 0.5, "mean_absolute_difference_in_changes_between_members_as_percent_of_their_mean_size": 6.6}, "r²SCAN-D4 against ωB97M-V": {"on_each_member's_sign": {"agree": 3, "disagree": 0}, "on_each_pair's_order": {"agree": 2, "disagree": 0, "too_close_to_tell": 1}, "mean_difference": 4.37, "mean_absolute_difference_as_percent_of_the_mean_size": 4.1, "mean_absolute_difference_in_changes_between_members_as_percent_of_their_mean_size": 22.6}, "ωB97M(2) against ωB97M-V": {"on_each_member's_sign": {"agree": 3, "disagree": 0}, "on_each_pair's_order": {"agree": 2, "disagree": 0, "too_close_to_tell": 1}, "mean_difference": 13.0, "mean_absolute_difference_as_percent_of_the_mean_size": 12.3, "mean_absolute_difference_in_changes_between_members_as_percent_of_their_mean_size": 42.5}, "CCSD(T) against ωB97M-V": {"on_each_member's_sign": {"agree": 3, "disagree": 0}, "on_each_pair's_order": {"agree": 2, "disagree": 0, "too_close_to_tell": 1}, "mean_difference": 10.0, "mean_absolute_difference_as_percent_of_the_mean_size": 9.5, "mean_absolute_difference_in_changes_between_members_as_percent_of_their_mean_size": 42.9}}}, {"quantity": "the length of the bond that breaks, in Å", "methods_and_checks": ["Relaxed in PBE0-D3(BJ), in the DFT code. On 33 measured gas-phase bond lengths, PBE0-D3(BJ) is off by a mean of 0.009 Å (0.5%), and passes the marks that were set beforehand."], "members": [{"member": "Cr(CO)5(thf)", "PBE0-D3(BJ)": 2.174}, {"member": "Mo(CO)5(thf)", "PBE0-D3(BJ)": 2.285}, {"member": "W(CO)5(thf)", "PBE0-D3(BJ)": 2.266}]}]}